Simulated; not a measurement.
{"formula": "Fe4Pd15Bi", "space_group": "P4/mmm", "property": "Bader charges", "method": {"name": "r²SCAN, with Bader's analysis of the density", "program": "our DFT code", "known_error": "In our tests on over 100 crystals, our DFT code's and VASP's mean charges of an element differed by 0.01 e in the median, and by about 0.3 e at most, in perchlorates, where our DFT code's match a calculation with all the electrons."}, "notes": ["A Bader charge is not an oxidation state: in a salt it's usually smaller, and in an alloy it also counts how the atoms share the space.", "Our own script averages the atoms' charges, and gives any maximum of the density on a bond between two like atoms of a non-metal or metalloid to those atoms.", "Electrons between the atoms, as in an electride, count as an atom's unless the density has a maximum there.", "The values leave out spin–orbit coupling.", "The remaining notes are on the crystal's structure and ground state.", "r²SCAN puts the magnetic metals Cr, Fe and Co too low in energy beside many of their compounds, so one that has been made can seem unstable, most of all where that element is among its competing phases.", "r²SCAN can give a metal moments that are too large, or that the real one lacks, and can choose the wrong order."], "caution": "The crystal's structure or ground state is in some doubt; see the notes after the results.", "values": {"mean_charges_e": {"Fe": 0.85, "Pd": -0.27, "Bi": 0.68}, "mean_basin_volumes_Å3": {"Fe": 10.9, "Pd": 15.8, "Bi": 18.2}}, "structure": {"cell": {"a": 3.92, "c": 19.468}, "sites": [["Fe", "2g", 0, 0, 0.2091], ["Fe", "2g", 0, 0, 0.4027], ["Pd", "1c", 0.5, 0.5, 0], ["Pd", "2e", 0, 0.5, 0.5], ["Pd", "2h", 0.5, 0.5, 0.2084], ["Pd", "2h", 0.5, 0.5, 0.403], ["Pd", "4i", 0, 0.5, 0.1119], ["Pd", "4i", 0, 0.5, 0.3059], ["Bi", "1a", 0, 0, 0]], "relaxed_in": "r²SCAN", "starting_structure": "a calculated one from the Alexandria database"}, "ground_state": {"method": "r²SCAN", "program": "our DFT code", "energy_above_hull_meV_per_atom": 12, "magnetic_order": "ferromagnetic", "kind_of_order_is_decided_in_this_method": false}, "notes_on_the_results": {"notes": ["The remaining notes are on the crystal's structure and ground state.", "The magnetic order is undecided, since the lowest states are too close to rank with confidence."]}, "run_times": {"this_property": ["Our DFT code, r²SCAN single point with Bader charges (20 atoms, 784 k-points, spin-polarised): 4.0 min on 16 vCPUs (Intel Xeon)."]}}